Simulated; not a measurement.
{"formula": "Ti2MnIr", "space_group": "Fm-3m", "property": "relaxed structure and formation energy", "method": {"name": "r²SCAN", "program": "dft", "known_error": "On alloys and other crystals with few anions or none in our tests, it missed measured formation enthalpies by 0.05 eV per atom and volumes by 1.5% on average. Its competing phases and elements may have used any of our builds. Put on one zero, their energies agreed within 0.13 meV per atom in nine of ten, but about one magnetic run in fifty ended in another state."}, "notes": ["A learned potential took the relaxation's first steps, and DFT finished it. No distortion of lower symmetry was looked for, except any that an order of spins or orbitals brings, so the crystal may be unstable against one.", "The values with spin–orbit coupling rest on a further run, with no atom moved. All the others leave it out.", "The hull is built from a list of measured and predicted phases of these elements, in the same method. Most of those were relaxed by a learned potential and then loosely by DFT, which in a few left the potential's cell as it was.", "In our tests the cohesive energies of 22 transition metals missed by 0.4 eV per atom on average, and a compound carries its elements' errors in proportion.", "The states at the Fermi level are averaged over about 0.1 eV.", "The formation energy is relative to ω-Ti (lower in r²SCAN than its usual form), antiferromagnetic δ-Mn (lower in r²SCAN than its usual form) and fcc Ir.", "Our list of phases has no other structure of this formula, so none was compared.", "The relaxed crystal is itself among the listed phases, one from the Materials Project."], "structure": {"cell": {"a": 6.063}, "sites": [["Ti", "8c", 0.25, 0.25, 0.25], ["Mn", "4a", 0, 0, 0], ["Ir", "4b", 0.5, 0.5, 0.5]], "relaxed_in": "r²SCAN", "before_relaxation": {"source": "a calculated one from the Open Quantum Materials Database", "space_group": "Fm-3m", "cell": {"a": 6.072}, "sites": [["Ti", "8c", 0.25, 0.25, 0.25], ["Mn", "4a", 0, 0, 0], ["Ir", "4b", 0.5, 0.5, 0.5]]}}, "values": {"formation_energy_eV_per_atom": -0.682, "energy_above_hull_meV_per_atom": 0, "cohesive_energy_eV_per_atom": 5.61, "band_gap_eV": 0.0, "states_at_fermi_level_per_eV_per_atom": 0.2, "unenhanced_sommerfeld_coefficient_mJ_per_K2_per_mol_of_atoms": 0.47, "density_g_per_cm3": 10.22, "volume_Å3_per_atom": 13.93, "magnetic_order": "none", "formation_energy_with_spin_orbit_eV_per_atom": -0.685, "band_gap_with_spin_orbit_eV": 0.0, "states_at_fermi_level_with_spin_orbit_per_eV_per_atom": 0.15, "dimensions_of_bonding": 3, "is_polar": false, "nearest_neighbours_Å": {"Ti–Ir": 2.63, "Ti–Mn": 2.63}, "neighbours": {"Ti": "4 Ir at 2.63 Å, 4 Mn at 2.63 Å and 6 Ti at 3.03 Å", "Mn": "8 Ti at 2.63 Å and 6 Ir at 3.03 Å", "Ir": "8 Ti at 2.63 Å and 6 Mn at 3.03 Å"}, "lowest_mixture_of_other_formulas": [{"formula": "Ti2Ir", "space_group": "I4/mmm", "share_of_atoms": 0.75, "formation_energy_eV_per_atom": -0.781, "structure_is_by_analogy": true}, {"formula": "Mn", "share_of_atoms": 0.25}], "energy_above_that_mixture_meV_per_atom": -97}, "notes_on_the_results": {"notes": ["No lower state came from starting with parallel or opposed spins.", "Its electrons could fill whole bands, but these overlap the next by at least 0.80 eV."]}, "run_times": {"relaxation_and_ground_state": ["The learned potential PET-OMat, first guess at the structure, which DFT may not use (4 atoms): 8 s on 4 vCPUs (AMD EPYC).", "r²SCAN single point, 5 runs: from 6 s (4 atoms, 6×6×6 k-mesh, spin-polarised) to 17 s (8 atoms, 256 k-points, spin-polarised, light settings) on 4 vCPUs, summing to 46 s.", "r²SCAN relaxation, 4 runs (4 atoms): from 7 s (9×9×9 k-mesh, 4 steps) to 19 s (9×9×9 k-mesh, spin-polarised, 9 steps) on 4 vCPUs, summing to 54 s.", "r²SCAN single point (4 atoms, 8×8×8 k-mesh, spin-polarised, light settings): 11 s on 4 vCPUs (Intel Xeon).", "r²SCAN single point, 5 runs (spin-polarised, light settings): from 6 s (4 atoms, 8×8×8 k-mesh) to 24 s (16 atoms, 128 k-points) on 4 vCPUs (AMD EPYC), summing to 62 s.", "r²SCAN single point with band energies, 4 runs (4 atoms, 9×9×9 k-mesh): from 5 s (bands at 21 k-points) to 9 s (bands at 414 k-points) on 4 vCPUs (AMD EPYC), summing to 25 s.", "r²SCAN single point with density of states (4 atoms, 14×14×14 k-mesh): 9 s on 4 vCPUs (AMD EPYC).", "r²SCAN+SOC single point with density of states (4 atoms, 14×14×14 k-mesh): 10 s on 16 vCPUs (AMD EPYC).", "Together these used 17 vCPU-minutes."]}}